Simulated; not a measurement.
{"formula": "LiGeBO4", "space_group": "I-4", "property": "point defect", "of": {"defect": "Ge on B's site"}, "method": {"name": "r²SCAN supercell at one k-point, searched from several starting structures in PBEsol, relaxed in VASP, given its energies by single points in our DFT code, corrected for its size, and set against HSE06's band edges", "program": "VASP 6.6.1 for the supercells' structures, with our DFT code for their energies, our DFT code for the band edges and the permittivity, and pydefect 0.10.1 for the correction", "known_error": "This sort of defect wasn't checked systematically, but donors' levels deeper than 0.1 eV were 0.4 eV from measured ones on average, and anion vacancies' 0.6 eV; formation energies were 0.5 eV off for Schottky and Frenkel pairs, nearly all in halides, and a like calculation of neutral oxygen vacancies was 0.8 eV off. All those tests but the oxygen vacancies' had VASP's energies for the supercells, and not our DFT code's. The cells weren't relaxed again in our DFT code, which would usually change the energies only slightly."}, "notes": ["Charges from +1 to −1 were calculated, in a supercell of 91 atoms whose images lie 10.1 Å apart. There, at one mean-value k-point, away from Γ, VASP relaxed nine defect structures with PBEsol, and then, with r²SCAN, the best at each charge that the defect held. A relaxation stops, often at its first step in the second functional, once it is predicted to gain under 4 meV more in the first or 8 meV in the second, and that gain is counted. One that runs out of steps may have up to 50 meV left. The size correction (after Kumagai and Oba) uses a static permittivity of 6.0 to 6.9 by axis.", "The remaining notes are on the crystal's structure and ground state.", "The gap in r²SCAN is typically 20 to 30% too narrow, by our tests."], "caution": "Some of these results are doubtful; see the notes after them.", "values": {"host_band_gap_eV": 6.79, "stable_charges": [1, -1], "transition_levels": [{"charges": "+1/-1", "above_valence_band_eV": 4.86, "below_conduction_band_eV": 1.92}], "formation_energy_with_fermi_level_at_valence_band_top_eV": {"+1": -2.68, "0": 2.9, "-1": 7.04}, "formation_energy_with_fermi_level_in_mid_gap_eV": 0.71, "growth_for_these_energies": {"favours_the_defect": "most", "chemical_potentials_from_elements_at_0_K_eV": {"Ge": 0.0, "B": -2.6}, "in_equilibrium_with": ["elemental Ge", "solid GeO₂ from the Materials Project", "solid Li₄Ge₅O₁₂ from the Materials Project"]}, "opposite_growth": {"chemical_potentials_from_elements_at_0_K_eV": {"Ge": -3.36, "B": -4.93}, "in_equilibrium_with": ["O₂ gas at 1000 K and 1 bar", "solid LiBO₂ from the Materials Project", "solid Li₃B₇O₁₂ from the Materials Project"], "adds_to_formation_energy_eV": 1.03}}, "structure": {"cell": {"a": 4.496, "c": 6.909}, "sites": [["Li", "2a", 0, 0, 0], ["Ge", "2b", 0, 0, 0.5], ["B", "2c", 0, 0.5, 0.25], ["O", "8g", 0.1706, 0.287, 0.3679]], "relaxed_in": "r²SCAN", "starting_structure": "a measured one from the Crystallography Open Database"}, "ground_state": {"method": "r²SCAN", "program": "our DFT code", "energy_above_hull_meV_per_atom": 0, "magnetic_order": "none"}, "notes_on_the_results": {"notes": ["Aligned by the mean electrostatic potential, HSE06's valence-band top lies 0.88 eV below r²SCAN's, and its conduction-band bottom 0.38 eV above r²SCAN's, whose gap is 5.52 eV with the supercell's settings. Unless it is said below, a deep level stays put while those edges move, so its depth changes by that edge's shift.", "The formation energies and levels are from single points in our DFT code with r²SCAN, at the same k-point, on the structures that VASP relaxed: the perfect cell's and the defect's at charges of +1, 0 and −1. The elements' energies are our DFT code's too, as the chemical potentials are. The structures, the spins and the orbitals that decide which states count are VASP's. So are r²SCAN's own gap and band edges above.", "The level (+1/−1) takes more than one electron at once (negative U), and there the charge 0 lies 0.72 eV higher.", "At a charge of +1, it has 4 O at 1.75 Å, where B had 4 O at 1.47 Å. At a charge of −1, it has 4 O at 1.80 to 1.85 Å, where B had 4 O at 1.47 Å, and lies 0.3 Å off the site, and one O atom has moved 1.3 Å off its site.", "O₂ is taken as no richer than at 1000 K and 1 bar, and all else is at 0 K. With the Fermi level less than 2.68 eV above the valence-band top its energy is below zero, so it would form until it had pushed the Fermi level back. The supercell's shape and volume were held, and the strain around this Ge reaches its images, so the formation energies may be too high or too low.", "Only the nearest neighbours are listed, so longer bonds may be left out. HSE06 often makes so wide a gap too narrow, by a few tenths of an eV or, in the widest, by over 2 eV, so levels may lie further from one edge or both than is given, and one just inside the true gap may be missed. The edges' error also passes into the formation energies of charged states, and of those with a shallow or localised carrier."]}, "run_times": {"this_property": ["Our DFT code, r²SCAN single point (7 atoms, 5×5×5 k-mesh): 3 s on 4 vCPUs (AMD EPYC 9R45).", "Our DFT code, HSE06 single point with band energies (7 atoms, 75 k-points, bands at 3 k-points): 15 s on 16 vCPUs (AMD EPYC).", "Our DFT code, r²SCAN single point with band energies (7 atoms, 245 k-points, bands at 4 k-points): 6 s on 4 vCPUs (AMD EPYC).", "Our DFT code, r²SCAN DFPT Γ-point phonons, permittivity and Born charges with their ground state (7 atoms, 5×5×5 k-mesh, further k-points of its own for the field's response): 13 s on 4 vCPUs (AMD EPYC 9R45).", "pydefect, finite-size charge corrections, 8 runs: 2 s each on 4 vCPUs (Intel Xeon), summing to 16 s.", "Our DFT code, r²SCAN single point, 4 runs (91 atoms, 1 k-point): from 24 s (charged cell) to 53 s on 4 vCPUs (Intel Xeon), summing to 2.5 min.", "Its runs, timed or not, include those on the perfect crystal, and any on an element, but not those behind its hull of competing phases."]}}